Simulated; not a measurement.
{"formula": "Ba2Ga5Al3", "space_group": "P-4m2", "property": "Bader charges", "method": {"name": "r²SCAN, with Bader's analysis of the density", "program": "our DFT code", "known_error": "In our tests on over 100 crystals, our DFT code's and VASP's mean charges of an element differed by 0.01 e in the median, and by about 0.3 e at most, in perchlorates, where our DFT code's match a calculation with all the electrons."}, "notes": ["Sites are numbered by element in the order of the structure's list, and are given only where an element's atoms differ by 0.05 e or more.", "A Bader charge is not an oxidation state: in a salt it's usually smaller, and in an alloy it also counts how the atoms share the space.", "Our own script averages the atoms' charges, and gives any maximum of the density on a bond between two like atoms of a non-metal or metalloid to those atoms.", "Electrons between the atoms, as in an electride, count as an atom's unless the density has a maximum there."], "values": {"mean_charges_e": {"Ba": 1.19, "Ga": -0.57, "Al": 0.16}, "charges_of_unlike_sites_e": {"Ga1": -0.22, "Ga2": -0.22, "Ga3": -0.99, "Ga4": -0.72, "Al1": -0.14, "Al2": 0.32}, "mean_basin_volumes_Å3": {"Ba": 26.3, "Ga": 23.3, "Al": 19.6}}, "structure": {"cell": {"a": 4.563, "c": 10.953}, "sites": [["Ba", "2g", 0, 0.5, 0.2446], ["Ga", "1a", 0, 0, 0], ["Ga", "1b", 0.5, 0.5, 0], ["Ga", "1c", 0.5, 0.5, 0.5], ["Ga", "2g", 0, 0.5, 0.872], ["Al", "1d", 0, 0, 0.5], ["Al", "2g", 0, 0.5, 0.6315]], "relaxed_in": "r²SCAN", "starting_structure": "a calculated one from the Alexandria database"}, "ground_state": {"method": "r²SCAN", "program": "our DFT code", "energy_above_hull_meV_per_atom": 34, "magnetic_order": "none"}, "notes_on_the_results": {"notes": ["The remaining notes are on the crystal's structure and ground state.", "Another structure of this formula, one from Alexandria in space group Ibam, lies 17 meV per atom below the crystal."]}, "run_times": {"this_property": ["Our DFT code, r²SCAN single point with Bader charges (10 atoms, 384 k-points): 32 s on 4 vCPUs (AMD EPYC)."]}}